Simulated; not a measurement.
{"material": "amorphous SiO₂/largely crystalline HfO₂ with an oxide layer of 75% V and 25% W", "family": "dipole layers between amorphous silica and largely crystalline hafnia", "design": {"dopant": "W", "codopant": "V", "share": 75}, "added_cations_1e14_per_cm2": {"V": 5.44, "W": 1.81}, "method": "Learned potentials made this structure. NEP89 quenched the two films, and PET-MAD relaxed them, and then, with every mass set to 25 u, melted the middle of the stack at 5000 K, held it at 3200 K for 4.5 ps, cooled it to 1400 K in 9 ps and then to 100 K, and relaxed it. r²SCAN at 500 eV (PAW, Γ point, dipole correction) then relaxed it for up to 12 steps, towards 0.12 eV/Å. Atoms tagged 0 stayed where the potentials put them, and those tagged 2 moved as one body. The undoped stacks' and crystalline oxides' values were calculated beforehand in the DFT code, with the same PAW files. A threshold shift is the vacuum step of a blank, which is the same stack with a layer of HfO₂, less this stack's.", "check_against_measurements": "This method missed its check: for six elements, differences between mean shifts were 0.32 V off, where 0.25 was allowed and predicting no change gives 0.44. That supports a large change's direction, and not its size. The other quantities are unchecked. No measured shift was compared for V. No measured shift was compared for W.", "limits": "There is no silicon channel, gate metal or fixed charge, and the layer was put at the interface by hand. The potentials have no explicit long-range electrostatics. PET-MAD's energies favour large dipoles more than r²SCAN's do, so it probably exaggerates differences between layers. The slab's free faces can set its gap. The melt's height is fixed by an assumed volume for each oxide, which the added thickness mostly repeats.", "note": "This is one small glass. Its step scatters from glass to glass by 0.6 to 1.2 V, depending on the layer, so only the mean of many is a prediction. A state's shares are as the DFT code divides it among the atoms, and another division would give other shares.", "zero_of_the_shifts": "The blank only adds HfO₂ to HfO₂, which should shift nothing, yet its vacuum step lies 0.26 ± 0.05 V from that of the stack with no layer, for an unknown cause. So the zero of these shifts is unsure by about that much, and those from the blank were mostly more negative than the measured ones. This layer's mean shift is negative from the blank and positive from the stack with no layer, so the calculation doesn't show which way it moves a threshold.", "threshold_shift_of_all_cells_V": {"mean": -0.19, "standard_error": 0.072, "cells": 119, "mean_from_the_stack_with_no_layer": 0.081}, "r2SCAN": {"vacuum_step_hafnia_less_silica_eV": -0.907, "slab_gap_eV": 1.951, "highest_filled_state_shares": {"O": 0.95, "Si": 0.0, "Hf": 0.04, "W": 0.0, "V": 0.0}, "lowest_empty_state_shares": {"O": 0.27, "Si": 0.0, "Hf": 0.03, "W": 0.0, "V": 0.7}, "threshold_shift_V": -0.686, "largest_force_left_eV_per_angstrom": 0.071, "dopants": {"V": {"effective_coordination_number": 3.92, "oxygen_bond_angstrom": 1.723, "share_of_its_oxygens_on_Si": 0.22, "share_of_its_oxygens_on_Hf": 0.61}, "W": {"effective_coordination_number": 4.47, "oxygen_bond_angstrom": 1.828, "share_of_its_oxygens_on_Si": 0.22, "share_of_its_oxygens_on_Hf": 0.33}}, "Si_O_Si_bridges": 44, "oxygens_on_one_Si": 8, "O_O_bonds": 0}, "structure_from_the_learned_potentials": {"cell_angstrom": [10.5, 10.5, 30.0], "elements": "O O O Si O Si O Si O O O Si Si O Si O Si O O Si O O O Si Si O O O Si Si O Si O Si O Si O Si O Si O O Si O Si O O O O Si O O O O O O O O O O Si O Si O Si O O O O O Si O O O O O Hf O Hf Hf Hf Hf O O O O Hf O O Hf O O Hf O O Hf O O Hf O O O Hf O O O O Hf O Hf Hf O O O Hf O Hf O Hf O Hf O O Hf O O O O O O O O O O Hf Hf O Hf O Hf O O Hf O O O O O O O O O O O O W V V O O V V O O V O W O V O O O O", "tags": "00010110010111000001011011011100011010101001101101001010110000110101000111112111221121212222221222112111212122122211121211122221211211212212211211111111111111111111111111111", "positions_angstrom": [[5.747, 2.725, 7.579], [1.735, 3.892, 5.611], [0.318, 4.396, 7.757], [6.162, 3.175, 9.057], [6.294, 5.914, 7.439], [3.939, 4.911, 10.6], [2.537, 4.749, 9.732], [0.259, 4.372, 6.13], [9.318, 0.576, 5.349], [4.838, 8.803, 15.602], [5.131, 6.697, 5.344], [0.243, 8.78, 12.002], [0.97, 4.878, 9.21], [0.068, 2.274, 12.274], [8.843, 1.992, 6.009], [10.344, 5.91, 5.726], [7.461, 5.685, 8.541], [9.013, 8.357, 5.989], [1.593, 8.544, 7.713], [7.597, 9.273, 12.378], [6.5, 4.325, 5.388], [5.465, 8.722, 9.811], [1.049, 10.136, 12.52], [5.953, 2.95, 5.99], [1.394, 8.022, 9.266], [6.683, 8.005, 11.909], [3.918, 0.04, 8.576], [0.07, 3.962, 10.24], [0.855, 6.341, 13.96], [4.132, 8.928, 8.932], [9.634, 3.344, 5.519], [9.035, 6.769, 6.191], [1.346, 0.962, 8.381], [2.806, 3.939, 13.39], [6.206, 2.209, 12.569], [6.416, 5.857, 5.81], [0.424, 8.734, 10.373], [2.049, 9.017, 6.23], [6.372, 1.83, 9.903], [10.226, 0.905, 8.412], [7.117, 6.541, 9.853], [4.352, 7.884, 7.682], [3.193, 3.701, 6.339], [0.832, 6.5, 9.23], [5.948, 7.379, 10.604], [0.735, 9.336, 5.373], [2.89, 8.343, 9.818], [4.658, 6.383, 10.795], [9.304, 1.963, 7.578], [7.102, 1.687, 11.34], [8.743, 6.346, 7.764], [9.842, 10.011, 7.685], [1.537, 4.964, 13.402], [4.4, 3.028, 5.426], [9.171, 8.872, 12.373], [3.531, 5.275, 6.82], [5.016, 4.045, 9.773], [3.703, 4.36, 12.108], [7.236, 1.981, 5.674], [2.794, 10.474, 6.338], [9.833, 9.723, 6.085], [7.792, 6.409, 5.236], [9.862, 2.627, 10.847], [8.319, 2.776, 11.227], [3.943, 6.858, 6.446], [9.936, 1.264, 9.954], [7.516, 4.09, 8.858], [0.852, 7.466, 12.755], [2.828, 7.73, 5.632], [3.059, 2.506, 7.461], [2.815, 0.906, 7.69], [7.451, 0.11, 11.484], [4.152, 10.071, 19.309], [9.173, 2.901, 21.087], [0.492, 3.321, 19.207], [3.448, 3.926, 14.88], [0.447, 5.606, 24.334], [8.494, 1.702, 13.883], [0.57, 6.617, 20.502], [0.42, 1.855, 20.644], [2.198, 8.27, 23.229], [7.446, 5.606, 24.334], [2.215, 2.767, 21.114], [9.535, 10.408, 16.613], [7.448, 6.858, 22.75], [7.671, 0.717, 18.723], [9.196, 8.269, 23.232], [5.666, 8.027, 21.061], [7.445, 4.134, 22.946], [5.693, 3.019, 23.236], [0.446, 9.385, 22.946], [9.195, 4.458, 24.761], [7.448, 0.354, 24.34], [7.444, 1.608, 22.758], [3.22, 7.418, 17.71], [0.446, 0.353, 24.34], [5.701, 9.707, 24.762], [2.196, 4.456, 24.764], [9.238, 4.123, 18.592], [0.649, 0.598, 18.963], [7.449, 9.387, 22.943], [1.962, 0.288, 20.986], [0.41, 9.514, 20.417], [1.868, 9.563, 16.958], [5.691, 1.65, 24.713], [4.004, 5.198, 18.975], [2.194, 6.898, 24.702], [2.314, 4.188, 19.5], [5.696, 6.901, 24.704], [3.945, 5.606, 24.332], [0.796, 0.89, 16.997], [3.943, 4.133, 22.944], [9.194, 9.705, 24.764], [9.198, 1.648, 24.713], [3.883, 9.441, 17.334], [9.138, 5.681, 19.966], [7.658, 1.585, 20.604], [2.194, 1.646, 24.715], [7.646, 6.962, 20.58], [5.694, 4.46, 24.758], [3.758, 1.132, 20.688], [1.77, 8.147, 21.091], [9.766, 5.979, 14.309], [2.194, 3.016, 23.239], [0.446, 6.858, 22.749], [3.946, 6.859, 22.749], [2.199, 9.704, 24.76], [4.148, 0.823, 16.826], [9.199, 6.899, 24.706], [7.527, 3.244, 19.073], [0.346, 8.159, 18.958], [0.446, 1.606, 22.757], [9.401, 8.014, 21.14], [7.093, 9.699, 16.578], [9.194, 3.018, 23.238], [1.224, 7.421, 17.263], [3.943, 1.607, 22.757], [5.699, 8.27, 23.23], [5.867, 2.856, 21.023], [3.948, 0.353, 24.34], [3.951, 9.386, 22.946], [7.482, 8.72, 19.566], [5.592, 3.844, 19.264], [0.446, 4.133, 22.947], [5.335, 6.04, 16.788], [5.069, 1.961, 14.791], [1.114, 5.738, 18.492], [3.871, 2.634, 19.347], [7.309, 7.176, 15.363], [1.947, 5.324, 20.978], [1.515, 6.853, 15.332], [5.929, 0.253, 20.811], [5.11, 3.402, 17.226], [6.34, 5.847, 19.412], [9.4, 0.372, 20.866], [6.997, 2.432, 14.32], [5.879, 9.241, 19.894], [6.533, 8.806, 15.369], [5.451, 8.301, 18.284], [7.067, 9.593, 13.887], [8.327, 0.99, 17.168], [4.821, 6.604, 18.15], [8.735, 5.022, 16.892], [2.213, 2.421, 16.755], [8.784, 6.305, 15.724], [7.276, 4.12, 14.502], [4.011, 2.545, 16.141], [2.48, 2.314, 13.13], [1.083, 1.265, 13.214], [0.716, 1.159, 14.81], [9.558, 2.258, 17.401], [7.203, 1.816, 16.175], [9.707, 7.401, 16.525]]}, "structure_after_r2SCAN": {"cell_angstrom": [10.5, 10.5, 30.0], "elements": "O O O Si O Si O Si O O O Si Si O Si O Si O O Si O O O Si Si O O O Si Si O Si O Si O Si O Si O Si O O Si O Si O O O O Si O O O O O O O O O O Si O Si O Si O O O O O Si O O O O O Hf O Hf Hf Hf Hf O O O O Hf O O Hf O O Hf O O Hf O O Hf O O O Hf O O O O Hf O Hf Hf O O O Hf O Hf O Hf O Hf O O Hf O O O O O O O O O O Hf Hf O Hf O Hf O O Hf O O O O O O O O O O O O W V V O O V V O O V O W O V O O O O", "tags": "00010110010111000001011011011100011010101001101101001010110000110101000111112111221121212222221222112111212122122211121211122221211211212212211211111111111111111111111111111", "positions_angstrom": [[5.747, 2.725, 7.579], [1.735, 3.892, 5.611], [0.318, 4.396, 7.757], [6.169, 3.172, 9.05], [6.294, 5.914, 7.439], [3.949, 4.916, 10.573], [2.545, 4.746, 9.711], [0.259, 4.372, 6.13], [9.318, 0.576, 5.349], [4.848, 8.826, 15.5], [5.131, 6.697, 5.344], [0.248, 8.793, 11.956], [0.974, 4.884, 9.204], [0.057, 2.292, 12.247], [8.843, 1.992, 6.009], [10.344, 5.91, 5.726], [7.461, 5.685, 8.541], [9.013, 8.357, 5.989], [1.593, 8.544, 7.713], [7.617, 9.281, 12.335], [6.5, 4.325, 5.388], [5.469, 8.726, 9.798], [1.058, 10.15, 12.46], [5.953, 2.95, 5.99], [1.396, 8.026, 9.259], [6.694, 8.013, 11.887], [3.918, 0.04, 8.576], [0.064, 3.976, 10.228], [0.862, 6.35, 13.869], [4.131, 8.93, 8.928], [9.634, 3.344, 5.519], [9.035, 6.769, 6.191], [1.346, 0.962, 8.381], [2.801, 3.96, 13.336], [6.174, 2.154, 12.482], [6.416, 5.857, 5.81], [0.405, 8.758, 10.328], [2.049, 9.017, 6.23], [6.397, 1.803, 9.844], [10.226, 0.905, 8.412], [7.124, 6.546, 9.846], [4.352, 7.884, 7.682], [3.193, 3.701, 6.339], [0.84, 6.503, 9.228], [5.953, 7.386, 10.588], [0.735, 9.336, 5.373], [2.888, 8.345, 9.817], [4.662, 6.39, 10.753], [9.304, 1.963, 7.578], [7.116, 1.658, 11.281], [8.743, 6.346, 7.764], [9.842, 10.011, 7.685], [1.518, 4.963, 13.308], [4.4, 3.028, 5.426], [9.186, 8.868, 12.361], [3.531, 5.275, 6.82], [5.02, 4.03, 9.766], [3.726, 4.386, 12.084], [7.236, 1.981, 5.674], [2.794, 10.474, 6.338], [9.833, 9.723, 6.085], [7.792, 6.409, 5.236], [9.846, 2.645, 10.821], [8.304, 2.788, 11.193], [3.943, 6.858, 6.446], [9.94, 1.272, 9.95], [7.516, 4.09, 8.858], [0.879, 7.473, 12.666], [2.828, 7.73, 5.632], [3.059, 2.506, 7.461], [2.815, 0.906, 7.69], [7.506, 0.092, 11.401], [4.173, 10.123, 19.191], [9.173, 2.97, 20.937], [0.499, 3.363, 19.054], [3.426, 3.973, 14.824], [0.445, 5.665, 24.195], [8.471, 1.679, 13.78], [0.575, 6.666, 20.37], [0.424, 1.918, 20.512], [2.196, 8.329, 23.091], [7.443, 5.666, 24.195], [2.217, 2.819, 20.971], [9.544, 10.426, 16.51], [7.445, 6.918, 22.612], [7.636, 0.744, 18.609], [9.194, 8.329, 23.094], [5.667, 8.089, 20.919], [7.442, 4.194, 22.808], [5.691, 3.078, 23.097], [0.443, 9.444, 22.808], [9.192, 4.518, 24.623], [7.445, 0.413, 24.201], [7.442, 1.667, 22.62], [3.229, 7.467, 17.611], [0.444, 0.412, 24.202], [5.698, 9.766, 24.623], [2.194, 4.515, 24.625], [9.23, 4.154, 18.488], [0.642, 0.64, 18.847], [7.446, 9.446, 22.804], [1.964, 0.344, 20.855], [0.405, 9.569, 20.292], [1.874, 9.607, 16.834], [5.689, 1.71, 24.574], [4.01, 5.255, 18.858], [2.192, 6.958, 24.563], [2.313, 4.249, 19.354], [5.694, 6.96, 24.565], [3.942, 5.665, 24.193], [0.788, 0.911, 16.9], [3.94, 4.192, 22.805], [9.192, 9.764, 24.626], [9.195, 1.708, 24.574], [3.89, 9.475, 17.23], [9.136, 5.735, 19.824], [7.654, 1.637, 20.479], [2.191, 1.705, 24.576], [7.656, 7.02, 20.445], [5.691, 4.52, 24.619], [3.755, 1.194, 20.562], [1.767, 8.194, 20.952], [9.774, 5.994, 14.214], [2.192, 3.075, 23.1], [0.443, 6.917, 22.61], [3.944, 6.918, 22.61], [2.196, 9.763, 24.621], [4.17, 0.853, 16.717], [9.196, 6.958, 24.567], [7.514, 3.28, 18.942], [0.354, 8.216, 18.83], [0.444, 1.665, 22.618], [9.396, 8.068, 21.001], [7.12, 9.705, 16.498], [9.192, 3.077, 23.099], [1.244, 7.474, 17.149], [3.941, 1.666, 22.618], [5.696, 8.329, 23.091], [5.858, 2.919, 20.899], [3.946, 0.412, 24.201], [3.948, 9.445, 22.807], [7.49, 8.764, 19.428], [5.593, 3.902, 19.14], [0.444, 4.192, 22.808], [5.335, 6.089, 16.67], [5.042, 1.994, 14.679], [1.136, 5.793, 18.355], [3.874, 2.681, 19.213], [7.318, 7.202, 15.242], [1.936, 5.361, 20.843], [1.537, 6.872, 15.223], [5.934, 0.307, 20.701], [5.13, 3.453, 17.106], [6.339, 5.906, 19.289], [9.386, 0.441, 20.733], [6.98, 2.427, 14.22], [5.895, 9.309, 19.764], [6.54, 8.824, 15.287], [5.479, 8.341, 18.162], [7.058, 9.649, 13.818], [8.316, 1.0, 17.061], [4.84, 6.653, 18.043], [8.735, 5.062, 16.785], [2.218, 2.444, 16.668], [8.795, 6.342, 15.624], [7.274, 4.114, 14.36], [4.012, 2.573, 16.056], [2.49, 2.335, 13.065], [1.097, 1.28, 13.139], [0.686, 1.202, 14.715], [9.53, 2.279, 17.289], [7.172, 1.805, 16.067], [9.719, 7.447, 16.406]]}, "run_times": ["melt and quench of 2 cells with the learned potential PET-MAD, 64 runs (173 atoms): 3,516 to 6,441 s each on 4 vCPUs (AMD EPYC).", "r²SCAN relaxation, 128 runs (173 atoms): 107 to 1,546 s each on 16 vCPUs (AMD EPYC, Intel Xeon).", "HSE06 single point, 4 runs (173 atoms): 647 to 3,188 s each on 16 vCPUs (AMD EPYC, Intel Xeon)."]}